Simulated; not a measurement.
{"formula": "CaAl2O(BO3)2", "space_group": "R-3c", "property": "band gap under pressure", "method": {"name": "r²SCAN, from cells of slightly less and more volume with the shape and atoms relaxed, at 0 K", "program": "dft", "known_error": "In our tests of r²SCAN on nine mostly stiff crystals without moments, the gap's dE/d ln V was on average 1.0 eV from the measured one and its dE/dP 7 meV per GPa, though a soft crystal's error per GPa can be many times that."}, "notes": ["The remaining notes are on the crystal's structure and ground state.", "The gap in r²SCAN is typically 20 to 30% too narrow, by our tests."], "values": {"gap_slope_with_pressure_meV_per_GPa": 32.7, "gap_slope_with_log_volume_eV": -3.57, "least_direct_gap_slope_with_log_volume_eV": -3.57, "hydrostatic_bulk_modulus_GPa": 109}, "structure": {"cell": {"a": 4.821, "c": 46.675}, "sites": [["Ca", "6b", 0, 0, 0], ["Al", "12c", 0, 0, 0.2141], ["B", "12c", 0, 0, 0.1343], ["O", "6a", 0, 0, 0.25], ["O", "36f", 0.0316, 0.4032, 0.0314]], "relaxed_in": "r²SCAN", "starting_structure": "a calculated one from the Materials Project"}, "ground_state": {"method": "r²SCAN", "program": "dft", "energy_above_hull_meV_per_atom": 20, "band_gap_eV": 5.46, "magnetic_order": "none"}, "notes_on_the_results": {"notes": ["With 2% less and more volume (steps of 0.02 in ln V), and the shape and atoms relaxed, the pressure changes by +2.29 and −2.08 GPa, which is a bulk modulus of 109 GPa. Each 1% of volume changes a by 0.28% and c by 0.43%.", "The r²SCAN gap changes by +70 meV when squeezed and by −72 meV when stretched, so dE/d ln V is −3.57 eV and dE/dP is 32.7 meV per GPa.", "The gap stays direct, so the least direct gap has nearly the same slope."]}, "run_times": {"this_property": ["r²SCAN relaxation in a fixed cell, 5 runs (24 atoms, 128 k-points): from 7 s (1 step) to 12 s (5 steps) on 16 vCPUs (AMD EPYC), summing to 45 s.", "r²SCAN single point with band energies, 3 runs (24 atoms, 49 k-points, bands at 25 k-points): 7 s each on 16 vCPUs (AMD EPYC), summing to 21 s.", "Together these used 18 vCPU-minutes."]}}